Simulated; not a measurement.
{"material": "PtSeS on BiOBr", "family": "stacked monolayers of unlike semiconductors", "design": {"first": "BiOBr", "second": "PtSeS"}, "what": "The band offsets of one monolayer on another. The barrier for an electron is the second sheet's conduction edge less the first's, and for a hole the first's valence edge less the second's. Where a sheet's two faces are of different elements, the one named last faces the other sheet. A polar sheet's free structure may be given either way up. No sheet's stability was tested. Structures are Cartesian, in Å.", "method": "The programs are VASP 6.6.1 (our patched build r9) and our DFT code, both without spin polarisation. Each free sheet is relaxed in r²SCAN+rVV10 in VASP, within its structure type, after a rough relaxation in PBEsol. Its band edges against the vacuum are from HSE06 in VASP, plus a shift by spin–orbit coupling. Its r²SCAN edges, which are given for comparison, are also VASP's, without the coupling. For BiOBr, the spin–orbit shift is the difference between HSE06's bands with and without the coupling, in our DFT code. That sheet's bands are then interpolated onto a finer k-mesh, with the help of r²SCAN's bands with the coupling, also from our DFT code. For PtSeS, the spin–orbit shift is from r²SCAN in VASP. The rise in the vacuum level across PtSeS is from HSE06 in VASP, without the coupling. A slightly strained common cell gives the spacing, the binding and the dipole that joining makes, which is added to the offsets. The stack is relaxed in r²SCAN+rVV10 in VASP, with no dipole correction, and then in our DFT code, with a dipole correction, to forces of 0.03 eV/Å. Its binding and dipole are from single points in r²SCAN+rVV10 in our DFT code, with a dipole correction and without spin–orbit coupling. The common cell stands for a twisted or incommensurate stack, on which the spacing and binding depend. The sheets' mixing of states and screening of each other are left out, as are excitons, and an alloy is one ordered cell. The check against measurements used only VASP, with spin–orbit shifts from r²SCAN, so the steps in our DFT code are untested against measurement.", "check_against_measurements": {"summary": "No barrier for electrons was scored against a measurement in this family. Five between dichalcogenides of Mo, W or Pt were missed by 0.07 eV on average (Baranowski 2017, Li 2021, Catanzaro 2023, Zhao 2024, Zhang 2025). The one that was found for another sheet, from MoS₂ into BN, is converted from two measurements for holes that disagree (Xing 2020, Huberich 2026), and the calculation is 1.3 eV under their mean. The barrier for holes failed its check, mostly through doubtful measurements that it missed by up to 2.8 eV, as from WSe₂ into SnS₂ (Zribi 2019). It was 0.4 to 0.5 eV too small into BN from three dichalcogenides (Ulstrup 2019, Sushko 2020, Magorrian 2022), and 0.4 too large from MoSe₂ into PbI₂ (Xiao 2020). From WS₂ into GaS it is 0.97 eV, against 0.58 for stoichiometric GaS and 0.92 for a sulphur-poor film (Lu 2021). The least change below is a guess from those misses. No binding energy was checked.", "properties": {"barrier for electrons": {"bar": "unchecked", "least_change_taken_as_resolved": "0.6 eV"}}, "failed": {"barrier for holes": "an error in a change of 1.12 eV, against a bar of 0.35 and 1.07 for predicting no change, mostly through three doubtful measurements among nine"}}, "caution": "Some of these results are doubtful; see the notes after them.", "first": {"name": "BiOBr", "formula": "BiOBr", "structure_type": "square, like PbFCl", "edges_against_the_facing_vacuum_eV": {"r2SCAN": {"valence": -7.564, "conduction": -4.671}, "HSE06": {"valence": -7.965, "conduction": -4.554}, "HSE06_with_spin_orbit_shift": {"valence": -7.894, "conduction": -4.886}}, "edges_in_this_cell's_zone": ["0.43 Å⁻¹ from Γ", "Γ"], "gap_eV": 3.008, "least_direct_gap_eV": 3.494, "vacuum_rise_from_far_to_facing_side_eV": 0.0, "before_relaxing": {"symbols": ["Br", "Bi", "O", "O", "Bi", "Br"], "cell": [[3.876, 0.0, 0.0], [0.0, 3.876, 0.0], [0.0, 0.0, 19.5568]], "positions": [[0.0, 1.938, 7.0], [1.938, 0.0, 8.57], [0.0, 0.0, 9.7784], [1.938, 1.938, 9.7784], [0.0, 1.938, 10.9868], [1.938, 0.0, 12.5568]]}, "relaxed": {"symbols": ["Br", "Bi", "O", "O", "Bi", "Br"], "cell": [[3.898325, 0.0, 0.0], [0.0, 3.898325, 0.0], [0.0, 0.0, 19.696938]], "positions": [[0.0, 1.949162, 7.0], [1.949162, 0.0, 8.593389], [0.0, 0.0, 9.848469], [1.949162, 1.949162, 9.848469], [0.0, 1.949162, 11.103549], [1.949162, 0.0, 12.696938]]}}, "second": {"name": "PtSeS", "formula": "PtSeS", "structure_type": "octahedra, like CdI₂", "edges_against_the_facing_vacuum_eV": {"r2SCAN": {"valence": -6.623, "conduction": -4.838}, "HSE06": {"valence": -6.923, "conduction": -4.655}, "HSE06_with_spin_orbit_shift": {"valence": -6.786, "conduction": -4.675}}, "edges_in_this_cell's_zone": ["Γ", "0.45 Å⁻¹ from Γ"], "gap_eV": 2.111, "least_direct_gap_eV": 2.29, "vacuum_rise_from_far_to_facing_side_eV": 0.744, "before_relaxing": {"symbols": ["S", "Pt", "Se"], "cell": [[3.4463, 0.0, 0.0], [-1.72315, 2.984583, 0.0], [0.0, 0.0, 16.970596]], "positions": [[-0.0, 1.989722, 7.0], [0.0, 0.0, 8.359818], [1.72315, 0.994861, 9.970596]]}, "relaxed": {"symbols": ["S", "Pt", "Se"], "cell": [[3.606292, 0.0, 0.0], [-1.803146, 3.12314, 0.0], [0.0, 0.0, 16.576884]], "positions": [[-0.0, 2.082093, 7.0], [-0.0, 0.0, 8.224162], [1.803146, 1.041047, 9.576884]]}}, "alignment": "type II, with electrons in BiOBr and holes in PtSeS, 1.80 eV apart", "barriers_from_first_into_second_eV": {"electron": 0.309, "hole": -1.206}, "stack": {"principal_strains": [[0.028, 0.0109], [-0.0105, -0.0258]], "spacing_A": 3.308, "rigid_binding_meV_per_A2": 12.86, "rise_of_second_sheet_by_the_dipole_eV": 0.098, "before_relaxing": {"symbols": ["Br", "Bi", "O", "O", "Bi", "Br", "Br", "Bi", "O", "O", "Bi", "Br", "Br", "Bi", "O", "O", "Bi", "Br", "Br", "Bi", "O", "O", "Bi", "Br", "Br", "Bi", "O", "O", "Bi", "Br", "Br", "Bi", "O", "O", "Bi", "Br", "Br", "Bi", "O", "O", "Bi", "Br", "Br", "Bi", "O", "O", "Bi", "Br", "Br", "Bi", "O", "O", "Bi", "Br", "Br", "Bi", "O", "O", "Bi", "Br", "Br", "Bi", "O", "O", "Bi", "Br", "S", "Pt", "Se", "S", "Pt", "Se", "S", "Pt", "Se", "S", "Pt", "Se", "S", "Pt", "Se", "S", "Pt", "Se", "S", "Pt", "Se", "S", "Pt", "Se", "S", "Pt", "Se", "S", "Pt", "Se", "S", "Pt", "Se", "S", "Pt", "Se", "S", "Pt", "Se", "S", "Pt", "Se", "S", "Pt", "Se", "S", "Pt", "Se"], "cell": [[12.669625, 0.0, 0.0], [-3.852211, 13.710699, 0.0], [0.0, 0.0, 25.648822]], "positions": [[9.490554, 3.116069, 7.0], [8.214261, 5.608922, 8.593389], [10.117037, 4.985709, 9.848469], [7.587778, 3.739282, 9.848469], [9.490554, 3.116069, 11.103549], [8.214261, 5.608922, 12.696938], [4.385378, 13.087486, 7.0], [6.961296, 1.869641, 8.593389], [8.864072, 1.246427, 9.848469], [6.334813, 0.0, 9.848469], [4.385378, 13.087486, 11.103549], [6.961296, 1.869641, 12.696938], [6.937966, 8.101777, 7.0], [5.661672, 10.594631, 8.593389], [7.564449, 9.971418, 9.848469], [5.03519, 8.724991, 9.848469], [6.937966, 8.101777, 11.103549], [5.661672, 10.594631, 12.696938], [5.685001, 4.362496, 7.0], [4.408707, 6.855349, 8.593389], [6.311484, 6.232136, 9.848469], [3.782225, 4.985709, 9.848469], [5.685001, 4.362496, 11.103549], [4.408707, 6.855349, 12.696938], [4.432036, 0.623214, 7.0], [3.155742, 3.116068, 8.593389], [5.058518, 2.492854, 9.848469], [2.52926, 1.246428, 9.848469], [4.432036, 0.623214, 11.103549], [3.155742, 3.116068, 12.696938], [3.132413, 9.348205, 7.0], [1.856119, 11.841058, 8.593389], [3.758895, 11.217845, 9.848469], [1.229637, 9.971418, 9.848469], [3.132413, 9.348205, 11.103549], [1.856119, 11.841058, 12.696938], [1.879448, 5.608923, 7.0], [0.603154, 8.101777, 8.593389], [2.50593, 7.478563, 9.848469], [-0.023328, 6.232136, 9.848469], [1.879448, 5.608923, 11.103549], [0.603154, 8.101777, 12.696938], [0.626483, 1.869641, 7.0], [-0.649811, 4.362495, 8.593389], [1.252965, 3.739282, 9.848469], [11.393332, 2.492855, 9.848469], [0.626483, 1.869641, 11.103549], [-0.649811, 4.362495, 12.696938], [8.190931, 11.841059, 7.0], [10.766849, 0.623213, 8.593389], [0.0, 0.0, 9.848469], [6.288155, 12.464272, 9.848469], [8.190931, 11.841059, 11.103549], [10.766849, 0.623213, 12.696938], [-0.67314, 10.594632, 7.0], [-1.949434, 13.087486, 8.593389], [-0.046658, 12.464272, 9.848469], [-2.575917, 11.217845, 9.848469], [-0.67314, 10.594632, 11.103549], [-1.949434, 13.087486, 12.696938], [-1.926105, 6.85535, 7.0], [9.467226, 9.348204, 8.593389], [-1.299623, 8.72499, 9.848469], [8.840743, 7.478564, 9.848469], [-1.926105, 6.85535, 11.103549], [9.467226, 9.348204, 12.696938], [1.323032, 11.595583, 16.071938], [-0.134042, 13.023781, 17.2961], [-0.628063, 11.024303, 18.648822], [4.731202, 10.738664, 16.071938], [3.274128, 12.166862, 17.2961], [2.780107, 10.167385, 18.648822], [8.139371, 9.881746, 16.071938], [6.682297, 11.309943, 17.2961], [6.188276, 9.310466, 18.648822], [-1.122085, 9.024827, 16.071938], [-2.579158, 10.453024, 17.2961], [9.596446, 8.453547, 18.648822], [2.286085, 8.167908, 16.071938], [0.829011, 9.596106, 17.2961], [0.33499, 7.596629, 18.648822], [5.694254, 7.310989, 16.071938], [4.23718, 8.739187, 17.2961], [3.743159, 6.73971, 18.648822], [9.102424, 6.454071, 16.071938], [7.64535, 7.882268, 17.2961], [7.151329, 5.882791, 18.648822], [-0.159032, 5.597152, 16.071938], [-1.616106, 7.02535, 17.2961], [10.559498, 5.025872, 18.648822], [3.249138, 4.740233, 16.071938], [1.792064, 6.168431, 17.2961], [1.298043, 4.168954, 18.648822], [6.657307, 3.883315, 16.071938], [5.200233, 5.311512, 17.2961], [4.706212, 3.312035, 18.648822], [10.065477, 3.026396, 16.071938], [8.608403, 4.454594, 17.2961], [8.114382, 2.455116, 18.648822], [0.804021, 2.169477, 16.071938], [-0.653053, 3.597675, 17.2961], [11.522551, 1.598198, 18.648822], [4.212191, 1.312559, 16.071938], [2.755117, 2.740756, 17.2961], [2.261096, 0.741279, 18.648822], [7.62036, 0.45564, 16.071938], [6.163286, 1.883837, 17.2961], [1.817054, 13.59506, 18.648822], [7.176318, 13.30942, 16.071938], [9.571456, 1.026919, 17.2961], [5.225223, 12.738141, 18.648822], [-2.085137, 12.452502, 16.071938], [0.31, 0.17, 17.2961], [8.633393, 11.881222, 18.648822]]}, "relaxed": {"symbols": ["Br", "Bi", "O", "O", "Bi", "Br", "Br", "Bi", "O", "O", "Bi", "Br", "Br", "Bi", "O", "O", "Bi", "Br", "Br", "Bi", "O", "O", "Bi", "Br", "Br", "Bi", "O", "O", "Bi", "Br", "Br", "Bi", "O", "O", "Bi", "Br", "Br", "Bi", "O", "O", "Bi", "Br", "Br", "Bi", "O", "O", "Bi", "Br", "Br", "Bi", "O", "O", "Bi", "Br", "Br", "Bi", "O", "O", "Bi", "Br", "Br", "Bi", "O", "O", "Bi", "Br", "S", "Pt", "Se", "S", "Pt", "Se", "S", "Pt", "Se", "S", "Pt", "Se", "S", "Pt", "Se", "S", "Pt", "Se", "S", "Pt", "Se", "S", "Pt", "Se", "S", "Pt", "Se", "S", "Pt", "Se", "S", "Pt", "Se", "S", "Pt", "Se", "S", "Pt", "Se", "S", "Pt", "Se", "S", "Pt", "Se", "S", "Pt", "Se"], "cell": [[12.669625, 0.0, 0.0], [-3.852211, 13.710699, 0.0], [0.0, 0.0, 25.660632]], "positions": [[9.724478, 3.324031, 7.071476], [8.454444, 5.808253, 8.629868], [10.351194, 5.187419, 9.839138], [7.817191, 3.936771, 9.852413], [9.729553, 3.310205, 11.07103], [8.420263, 5.790939, 12.585642], [4.627153, 13.27923, 7.073521], [7.195161, 2.068595, 8.624727], [9.10055, 1.447798, 9.838406], [6.578594, 0.20311, 9.85925], [4.607399, 13.296024, 11.079415], [7.207172, 2.071887, 12.631097], [7.168028, 8.305694, 7.081597], [5.890011, 10.80418, 8.632565], [7.800602, 10.175182, 9.850081], [5.26901, 8.930328, 9.863801], [7.176586, 8.308877, 11.07098], [5.926172, 10.803644, 12.632543], [5.915348, 4.574515, 7.073267], [4.65256, 7.054956, 8.629918], [6.541367, 6.435273, 9.843509], [4.009732, 5.186529, 9.854421], [5.92961, 4.555513, 11.068009], [4.599333, 7.05549, 12.600152], [4.672846, 0.817249, 7.072334], [3.387673, 3.316203, 8.624208], [5.296001, 2.693432, 9.835524], [2.769811, 1.448568, 9.85438], [4.655433, 0.832249, 11.077868], [3.401901, 3.29513, 12.616824], [3.365864, 9.550747, 7.082737], [2.084486, 12.048549, 8.634635], [3.997377, 11.4207, 9.849131], [1.463972, 10.174064, 9.865553], [3.366383, 9.551588, 11.073976], [2.12793, 12.0591, 12.61995], [2.106897, 5.820121, 7.07525], [0.84377, 8.304063, 8.629563], [2.734282, 7.682958, 9.846641], [0.206508, 6.437672, 9.858452], [2.124518, 5.808281, 11.065874], [0.80488, 8.312833, 12.624346], [0.864101, 2.070665, 7.071226], [-0.415271, 4.562573, 8.627095], [1.489581, 3.940266, 9.835952], [11.627465, 2.691484, 9.852021], [0.856862, 2.071653, 11.075343], [-0.418949, 4.53384, 12.594608], [8.431978, 12.036754, 7.076144], [11.001962, 0.822256, 8.628207], [0.236121, 0.202145, 9.843516], [6.530075, 12.666295, 9.862517], [8.415114, 12.043519, 11.078913], [11.013484, 0.847085, 12.629315], [-0.435531, 10.795037, 7.080041], [-1.717255, 13.28967, 8.632693], [0.190657, 12.666544, 9.846629], [-2.33879, 11.419389, 9.864841], [-0.444339, 10.794407, 11.076838], [-1.69003, 13.316632, 12.61977], [-1.6984, 7.063072, 7.078833], [9.700787, 9.554646, 8.630113], [-1.068226, 8.929934, 9.849122], [9.073449, 7.685255, 9.861459], [-1.683555, 7.060711, 11.067878], [9.701976, 9.558561, 12.637019], [0.980442, 11.267158, 15.912603], [-0.466802, 12.740185, 17.126184], [-0.946839, 10.786226, 18.570919], [4.393, 10.416382, 15.936637], [2.942074, 11.883528, 17.148595], [2.465502, 9.928447, 18.599034], [7.808911, 9.565978, 15.960677], [6.352926, 11.026639, 17.175004], [5.877691, 9.068748, 18.62757], [-1.442565, 8.71725, 15.980464], [-2.904101, 10.169945, 17.200845], [9.291607, 8.20507, 18.647088], [1.976276, 7.873795, 15.994266], [0.509344, 9.314704, 17.223114], [0.035382, 7.335799, 18.648748], [5.390014, 7.035936, 16.00256], [3.921971, 8.460844, 17.243901], [3.44305, 6.461988, 18.635269], [8.793632, 6.198712, 15.999051], [7.332461, 7.607148, 17.260007], [6.845663, 5.588521, 18.61443], [-0.479012, 5.354594, 15.977281], [-1.928949, 6.751926, 17.260963], [10.24705, 4.72122, 18.589076], [2.920377, 4.499428, 15.941092], [1.477716, 5.894732, 17.241697], [0.979894, 3.862337, 18.56009], [6.325259, 3.635501, 15.903738], [4.88339, 5.036536, 17.21059], [4.383562, 3.010166, 18.532542], [9.732763, 2.767235, 15.874319], [8.288275, 4.178764, 17.177745], [7.78876, 2.162404, 18.511831], [0.470841, 1.896132, 15.856238], [-0.976733, 3.321314, 17.147796], [11.194499, 1.317924, 18.500159], [3.877799, 1.022667, 15.850469], [2.428497, 2.463298, 17.123894], [1.931156, 0.474743, 18.498675], [7.283366, 0.148127, 15.856228], [5.834698, 1.604323, 17.109352], [1.486492, 13.340921, 18.507065], [6.835904, 12.986854, 15.870754], [9.241106, 0.745187, 17.105025], [4.896562, 12.493344, 18.523541], [-2.428153, 12.122355, 15.890593], [-0.021953, -0.113271, 17.110998], [8.309116, 11.641719, 18.54558]]}}, "notes_on_the_results": {"warnings": ["One barrier is too near zero for this method to settle the type of alignment."]}, "run_times": ["HSE06 bands of a free sheet in our DFT code, on 12×12 k-points (6 atoms): 75 s on 16 vCPUs (Intel Xeon).", "HSE06 bands of a free sheet with spin–orbit coupling in our DFT code, on 12×12 k-points (6 atoms): 944 s on 16 vCPUs (Intel Xeon).", "r²SCAN bands of a free sheet with spin–orbit coupling in our DFT code, on 24×24 k-points (6 atoms): 64 s on 16 vCPUs (Intel Xeon).", "relaxation in r²SCAN+rVV10, in our DFT code (114 atoms): 230 s on 16 vCPUs (AMD EPYC).", "single point in r²SCAN+rVV10, in our DFT code, 3 runs (48 to 114 atoms): 33 to 69 s each on 16 vCPUs (AMD EPYC)."]}